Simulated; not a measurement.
{"formula": "HoNi2B2C", "space_group": "I4/mmm", "property": "surface energy and work function", "of": {"face": "(1 1 2)", "termination": "B, with HoNi2C at 0.64 Å beneath it as cut"}, "method": {"name": "r²SCAN on a slab", "program": "our DFT code", "known_error": "In our r²SCAN tests, work functions were 0.2 eV too low on average and up to 0.7 (37 faces of 16 crystals), and five elements' mean surface energies within 21% of measurement; compounds' are untested."}, "notes": ["The slab has no spin, so any moment that Ni would take up at the face is left out.", "The surface stress is rough: in our test on one face of a metal, it went from 0.8 to 1.9 N/m with the mesh and the thickness.", "The slab is bare and stoichiometric. A learned potential (PET-OMat) chose its cut and starting positions, from which r²SCAN relaxed it. A reconstruction may have been missed, and no other thickness was tried.", "The remaining notes are on the crystal's structure and ground state.", "Ho is calculated as trivalent, with its 4f electrons held in the core, so their moment and levels are left out. Its PAW file is pslibrary's, regenerated with an added f projector that was set by agreement with VASP."], "structure": {"cell": {"a": 3.5, "c": 10.408}, "sites": [["Ho", "2a", 0, 0, 0], ["Ni", "4d", 0, 0.5, 0.25], ["B", "4e", 0, 0, 0.3568], ["C", "2b", 0, 0, 0.5]], "relaxed_in": "r²SCAN", "starting_structure": "a calculated one from the Materials Project", "slab": {"atoms": 30, "thickness_A": 11.2, "surface_cell": {"a": 4.95, "b": 5.76, "gamma": 90.0}}}, "values": {"surface_energy_J_per_m2": 1.73, "work_function_eV": 4.09, "tensile_surface_stress_averaged_over_directions_N_per_m": 1.9, "outer_atoms_move_out_from_slab_middle_A": {"B": -0.18}}, "ground_state": {"method": "r²SCAN", "program": "our DFT code", "energy_above_hull_meV_per_atom": 0, "magnetic_order_without_4f_moments": "none"}, "notes_on_the_results": {"notes": ["The cut breaks 14.0 Ho–Ni (3.14 Å), 14.0 Ni–B (2.07 Å), 7.0 Ho–C (2.47 Å), 7.0 Ho–Ho (3.50 Å) and 7.0 Ni–Ni (2.47 Å) bonds per nm², besides 14.0 Ho–B (2.89 Å) contacts, for the two new faces together."]}, "run_times": {"this_property": ["The learned potential PET-OMat, first guess at the structure, which DFT may not use (6 atoms): 10 s on 4 vCPUs (AMD EPYC).", "The learned potential PET-OMat, screening and relaxations of candidate slabs, 3 runs (at most 112 atoms): from 51 s (1 face) to 4.2 min (12 faces) on 16 vCPUs, summing to 6.3 min.", "Our DFT code, r²SCAN relaxation in a fixed cell, 4 runs (cell with vacuum): from 16 s (18 atoms, 121 k-points, 5 steps) to 1.9 min (60 atoms, 42 k-points, 6 steps) on 16 vCPUs (AMD EPYC), summing to 3.5 min.", "Our DFT code, r²SCAN single point, 5 runs: from 21 s (18 atoms, 256 k-points, cell with vacuum) to 1.8 min (60 atoms, 80 k-points, cell with vacuum) on 16 vCPUs (AMD EPYC), summing to 4.9 min.", "Our DFT code, r²SCAN single point, 3 runs (6 atoms): from 45 s (3,328 k-points) to 79 s (3,190 k-points) on 4 vCPUs (AMD EPYC), summing to 3.2 min.", "Together these used 4.2 vCPU-hours.", "These runs were for 4 cuts of its faces together."]}}